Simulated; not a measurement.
{"material": "amorphous Si₅₇B₂₃La₂₀ oxide", "family": "silicate glasses and oxynitrides", "design": {"base": "Si", "second": "La", "second_percent": 20, "third": "B", "third_percent": 23, "fourth": null, "fourth_percent": 0, "nitrogen": 0}, "nominal_atomic_percent": {"B": 8.26, "La": 7.18, "O": 64.09, "Si": 20.47}, "method": "One cell of this glass, which learned potentials quenched from the melt and DFT then relaxed. One cell's values scatter about the glass's. Springs kept the hot anions from pairing. So fast a quench leaves more disorder than a real glass has, and the composition may really crystallise or unmix. VASP then calculated the cells in r²SCAN+rVV10 at one k-point, without spin. A cell counts as relaxed if no force is over 0.15 eV/Å. A learned potential proposes how the ions follow a strain or a field, and directions in which it slides are pinned. That can leave one cell's modulus a fifth too high. The moduli are Voigt's averages, an upper bound. Neighbours are counted within 1.32 times the cation's usual distance to its three nearest anions, and their means are over the cations. The mean bond length averages each kind of bond's median. The formation energy is from the elements' crystals and molecules, whose runs had their own cutoff and k-meshes, with no correction. The electrons' responses are plain r²SCAN's. The spectrum is of independent electrons on a finer mesh, with the empty bands raised by HSE06's shift. Tauc's line is fitted where α is 30,000 to 200,000 per cm, and no gap is given where it ends well below the cells' lowest transitions. The index is at 633 nm, from ε∞ in a finite field, with that spectrum's dispersion.", "check_against_measurements": {"summary": "Against measurements on dense films and bulk glasses of oxides and oxynitrides, this method's mean error, and its root-mean-square error in a change, were: density 1% low and 5% (45 cases); Young's modulus 18% low and 21% (29 cases); index 1% high and 3% (34 cases); dielectric constant κ 3% low and 37% (76 cases); Tauc gap 13% low and 23% (31 cases, and 1 with no value). Over amorphous materials of all sorts, they were 1% high and 2% for 50 bond lengths, and 1% high and 13% for 53 coordination numbers. No formation energy or thermal conductivity was compared.", "properties": {"density": {"bar": "met", "least_change_taken_as_resolved": "12%"}, "Young's modulus": {"bar": "missed, with an error in a change of 21% (23% among films), against a bar of 11% and 64% for predicting no change", "least_change_taken_as_resolved": "26%"}, "refractive index": {"bar": "missed, with an error in a change of 4.1% among films, against a bar of 3.5% and 19% for predicting no change", "least_change_taken_as_resolved": "7%"}, "dielectric constant κ": {"bar": "missed, with an error in a change of 37% (45% among films), against a bar of 15% and 90% for predicting no change", "least_change_taken_as_resolved": "45%"}, "Tauc gap": {"bar": "missed, with an error in a change of 23%, against a bar of 9% and 39% for predicting no change", "least_change_taken_as_resolved": "26%"}, "mean bond length": {"bar": "missed, with an error in a change of 2.7% among films, against a bar of 2% and 22% for predicting no change", "least_change_taken_as_resolved": "4%"}, "mean coordination number": {"bar": "missed, with an error in a change of 13% (15% among films), against a bar of 10% and 69% for predicting no change", "least_change_taken_as_resolved": "17%"}}}, "atoms_in_the_cell": {"B": 8, "La": 8, "O": 66, "Si": 21}, "density_g_per_cm3": 3.294, "youngs_modulus_gpa": 50.056, "mean_coordination": 4.459, "mean_bond_length_angstrom": 1.882, "formation_energy_ev_per_atom": -3.062, "static_dielectric_constant": 7.178, "refractive_index": 1.626, "tauc_gap_ev": 6.583, "bulk_modulus_gpa": 44.978, "shear_modulus_gpa": 19.04, "electronic_dielectric_constant": 2.609, "hse06_gap_between_levels_at_gamma_ev": 6.287, "failures": [], "structure_from_the_learned_potential": {"cubic_cell_side_angstrom": 11.257, "positions_angstrom": {"B": [[7.415, 8.728, 6.04], [2.137, 10.816, 3.061], [9.308, 0.979, 2.519], [4.392, 10.121, 2.5], [3.653, 7.049, 1.809], [4.429, 9.465, 8.764], [9.956, 8.566, 5.999], [1.383, 6.588, 2.329]], "La": [[10.56, 4.416, 1.926], [2.943, 0.33, 10.747], [3.189, 3.723, 1.808], [4.258, 11.116, 5.35], [4.123, 5.635, 8.983], [0.103, 0.08, 5.051], [4.37, 5.736, 4.812], [8.601, 7.126, 10.103]], "O": [[7.138, 2.974, 3.48], [9.205, 4.393, 4.225], [1.569, 2.058, 0.867], [4.407, 7.754, 0.881], [0.205, 1.19, 7.385], [8.357, 4.354, 9.909], [1.78, 3.394, 7.353], [8.819, 6.124, 1.037], [7.047, 0.286, 10.738], [10.078, 3.002, 8.572], [8.826, 0.786, 7.685], [10.982, 9.254, 2.064], [2.322, 5.021, 5.264], [1.322, 9.014, 11.139], [10.555, 9.006, 4.658], [6.529, 5.789, 8.974], [6.841, 7.849, 1.84], [9.769, 2.394, 5.909], [6.765, 2.69, 0.61], [10.84, 7.61, 6.513], [1.444, 5.315, 1.848], [10.298, 1.795, 1.843], [4.789, 4.302, 6.989], [2.363, 1.084, 6.096], [0.142, 11.154, 0.333], [9.562, 0.461, 3.694], [4.094, 5.97, 2.465], [4.312, 1.972, 0.176], [10.266, 6.541, 8.857], [2.162, 10.354, 4.311], [7.919, 9.856, 8.838], [0.977, 8.31, 8.623], [9.029, 7.656, 3.144], [4.584, 3.56, 3.7], [5.243, 10.541, 9.279], [7.356, 3.552, 7.542], [4.622, 9.535, 3.66], [11.065, 4.621, 6.068], [6.204, 8.042, 6.049], [0.21, 6.897, 3.018], [1.029, 0.353, 2.762], [8.998, 1.941, 10.698], [5.171, 8.158, 8.725], [9.876, 8.891, 10.945], [5.155, 0.986, 3.505], [8.57, 8.076, 5.876], [4.256, 9.619, 7.24], [5.268, 10.1, 1.409], [10.692, 3.975, 11.019], [5.869, 3.253, 9.505], [7.353, 10.094, 6.363], [1.346, 5.937, 7.621], [9.911, 9.849, 6.823], [2.467, 1.275, 8.809], [4.644, 4.485, 0.11], [7.25, 5.664, 3.098], [2.36, 7.511, 2.107], [8.182, 0.783, 1.763], [6.722, 4.707, 5.369], [5.866, 2.232, 5.654], [3.138, 10.713, 2.122], [0.162, 3.139, 3.864], [3.196, 9.432, 9.495], [6.61, 8.887, 10.827], [3.977, 6.929, 6.791], [2.654, 6.87, 10.111]], "Si": [[1.81, 1.765, 7.445], [2.03, 8.298, 9.848], [10.437, 3.6, 5.012], [5.4, 3.091, 11.058], [11.115, 9.509, 0.44], [0.182, 7.077, 7.904], [9.989, 1.892, 7.445], [9.613, 3.315, 10.087], [7.041, 4.273, 8.97], [4.953, 8.128, 7.092], [6.714, 10.239, 9.898], [5.764, 8.628, 0.958], [0.437, 1.088, 1.413], [8.541, 10.477, 7.437], [8.004, 6.821, 2.233], [5.67, 2.391, 3.977], [7.6, 4.417, 4.039], [7.76, 1.433, 0.349], [1.372, 4.744, 6.51], [10.524, 8.232, 3.231], [6.123, 3.621, 6.485]]}}, "structure_relaxed_by_dft": {"cubic_cell_side_angstrom": 11.275, "positions_angstrom": {"B": [[7.429, 8.742, 6.047], [2.138, 10.837, 3.068], [9.32, 0.976, 2.537], [4.408, 10.15, 2.499], [3.673, 7.069, 1.803], [4.433, 9.482, 8.79], [9.975, 8.566, 6.005], [1.4, 6.604, 2.326]], "La": [[10.599, 4.421, 1.916], [2.941, 0.328, 10.78], [3.219, 3.736, 1.801], [4.261, 11.128, 5.36], [4.102, 5.624, 8.995], [0.101, 0.06, 5.078], [4.365, 5.74, 4.834], [8.62, 7.125, 10.14]], "O": [[7.14, 2.979, 3.48], [9.206, 4.407, 4.222], [1.568, 2.087, 0.906], [4.442, 7.763, 0.877], [0.197, 1.192, 7.381], [8.376, 4.371, 9.917], [1.765, 3.392, 7.349], [8.837, 6.116, 1.055], [7.076, 0.289, 10.744], [10.095, 3.006, 8.582], [8.841, 0.788, 7.686], [11.01, 9.255, 2.064], [2.316, 5.043, 5.278], [1.312, 9.037, 11.147], [10.586, 9.006, 4.667], [6.523, 5.793, 8.991], [6.878, 7.873, 1.831], [9.773, 2.413, 5.915], [6.777, 2.69, 0.623], [10.854, 7.609, 6.529], [1.466, 5.326, 1.844], [10.308, 1.806, 1.858], [4.795, 4.3, 7.011], [2.38, 1.07, 6.124], [0.146, 11.181, 0.352], [9.585, 0.463, 3.716], [4.106, 5.991, 2.477], [4.32, 1.98, 0.17], [10.291, 6.567, 8.889], [2.158, 10.367, 4.318], [7.923, 9.875, 8.833], [0.998, 8.328, 8.619], [9.055, 7.657, 3.153], [4.589, 3.56, 3.702], [5.255, 10.557, 9.3], [7.371, 3.562, 7.551], [4.64, 9.56, 3.661], [11.068, 4.64, 6.076], [6.213, 8.057, 6.082], [0.229, 6.904, 3.023], [1.027, 0.354, 2.772], [9.013, 1.963, 10.723], [5.164, 8.163, 8.752], [9.881, 8.918, 10.969], [5.155, 0.98, 3.509], [8.583, 8.083, 5.877], [4.263, 9.633, 7.257], [5.282, 10.118, 1.404], [10.725, 3.98, 11.028], [5.905, 3.235, 9.522], [7.372, 10.117, 6.352], [1.344, 5.939, 7.642], [9.927, 9.857, 6.83], [2.442, 1.296, 8.848], [4.667, 4.493, 0.095], [7.246, 5.681, 3.105], [2.376, 7.528, 2.087], [8.201, 0.78, 1.766], [6.724, 4.708, 5.373], [5.876, 2.236, 5.66], [3.148, 10.744, 2.129], [0.146, 3.156, 3.867], [3.199, 9.458, 9.52], [6.635, 8.911, 10.84], [3.976, 6.941, 6.805], [2.653, 6.888, 10.132]], "Si": [[1.803, 1.764, 7.461], [2.032, 8.32, 9.862], [10.437, 3.62, 5.016], [5.422, 3.091, 11.071], [11.129, 9.534, 0.444], [0.187, 7.088, 7.922], [9.999, 1.902, 7.447], [9.634, 3.33, 10.097], [7.054, 4.282, 8.983], [4.955, 8.136, 7.12], [6.735, 10.26, 9.907], [5.793, 8.649, 0.953], [0.432, 1.104, 1.434], [8.557, 10.497, 7.437], [8.02, 6.829, 2.247], [5.676, 2.386, 3.982], [7.6, 4.427, 4.037], [7.779, 1.434, 0.352], [1.359, 4.751, 6.521], [10.552, 8.236, 3.236], [6.134, 3.624, 6.497]]}}, "run_times": ["melt and quench on the learned potential PET-MAD-S 1.6 (with VASP's single points, to correct its pressure), 6 runs (103 atoms): 3,793 to 8,701 s each on 4 vCPUs (AMD EPYC, Intel Xeon).", "r²SCAN+rVV10 relaxation in VASP, 6 runs (103 atoms): 337 to 1,125 s each on 16 vCPUs (AMD EPYC, Intel Xeon).", "r²SCAN response to a field in VASP, 4 runs (103 atoms): 2,185 to 2,773 s each on 16 vCPUs (AMD EPYC).", "r²SCAN response to a field in VASP (again, by damped steps, as the Born charges had missed their sum rule), 2 runs (103 atoms): 2,764 to 8,833 s each on 16 vCPUs (AMD EPYC).", "r²SCAN+rVV10 force constants in VASP, 4 runs (103 atoms): 484 to 867 s each on 16 vCPUs (AMD EPYC, Intel Xeon).", "r²SCAN+rVV10 elastic constants in VASP, 6 runs (103 atoms): 901 to 2,126 s each on 16 vCPUs (AMD EPYC).", "HSE06 levels in VASP, 4 runs (103 atoms): 226 to 323 s each on 16 vCPUs (AMD EPYC).", "r²SCAN optical spectrum in VASP, 4 runs (103 atoms): 789 to 1,058 s each on 16 vCPUs (AMD EPYC)."]}